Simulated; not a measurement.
{"material": "monolayer GeS on NiTe₂", "family": "contacts to monolayer semiconductors", "design": {"channel": "GeS", "contact": "NiTe2", "face": null}, "system": "monolayer GeS on NiTe₂", "channel": "GeS", "contact": "NiTe₂", "contact_structure": "1T", "contact_face": "(0001)", "method": "One unstrained sheet on a slab of the contact, relaxed in r²SCAN+rVV10 by our DFT code, with 0.1 eV of Gaussian smearing, from a structure that the learned potential PET-MAD had chosen and relaxed. The free sheet's HSE06 band edges, with spin–orbit shifts from r²SCAN in VASP, are placed by the electrostatic potential at the sheet's innermost atoms. The values are the cells' weighted mean.", "check_against_measurements": {"summary": "Against published spectra of 18 monolayers on clean conductors (such as those of Bruix et al.), hole barriers were 0.20 eV off (root mean square, and 0.64 at worst), and the change from one channel to another 0.13 eV off, while three monolayer transistors' electron barriers (Xing et al. and Liu et al.) were 0.16 to 0.63 eV under the calculated ones. The change from one contact to another is much less sure: in those spectra it was 0.23 eV off, no better than predicting no change (0.20), and in devices, mostly of thicker flakes that were calculated as one sheet, it was 0.34 eV off against 0.42, a gain that rests on one laboratory's series, with only 5 of 14 large calculated changes measured at half their size or more. One more measured contact gave no result, as its relaxation didn't settle. A later comparison, with one spectrum each of MoSSe, WSSe, PtTe₂, phosphorene, arsenene and PbI₂ (such as that of Sakano et al.), was worse: their hole barriers were 0.38 eV off (0.73 for phosphorene), and a change of channel 0.41 eV, against 0.73 for predicting none. Beyond those, only the dichalcogenides of Mo and W, PtSe₂, InSe and GaSe were compared. The other properties, the metallic compounds and most of the other contacts weren't.", "properties": {"electron barrier": {"bar": "missed, with an error of 0.23 eV in a change of contact in spectra, against 0.20 for predicting no change, though it met the bar in devices and, over all the spectra, for a change of channel", "least_change_taken_as_resolved": "0.45 eV"}, "hole barrier": {"bar": "missed, with an error of 0.23 eV in a change of contact in spectra, against 0.20 for predicting no change, though it met the bar in devices and, over all the spectra, for a change of channel", "least_change_taken_as_resolved": "0.45 eV"}}, "failed": {"a barrier's change between two contacts, against spectra": "an error in a change of 0.23 eV, against a bar of 0.40 and 0.20 for predicting no change, though it beat that against devices"}}, "limits": "This is an ideal, clean and static contact to an undoped sheet, unlike a metal that is evaporated straight onto one. The free sheet's edges are moved rigidly, which leaves out the contact's screening of the gap and the mixing of their states. Barriers read from transistors can be far lower. Only pure Fe, Co and Ni have spin, and no charge density wave is looked for, though a contact's free top layer can relax into one. The sheet can shift one thin slab's work function by up to about 0.3 eV.", "definitions": "The electron barrier is the sheet's conduction edge less the Fermi level, and the hole barrier the Fermi level less its valence edge. The spacing is between the two facing planes of atoms. The work of separation parts the two without letting either relax.", "free_sheet": {"structure": "puckered", "lattice_A": [3.532, 4.607], "ionisation_energy_eV": 5.555, "electron_affinity_eV": 3.155}, "values": {"electron_barrier_eV": 1.345, "hole_barrier_eV": 1.055, "work_function_of_slab_underside_eV": 4.653, "vacuum_level_change_on_adding_sheet_eV": -0.084, "rigid_work_of_separation_J_per_m2": 0.36, "spacing_between_outer_planes_A": 3.185}, "cells": [{"contact_thickness": "2 layers", "contact_strains": [0.0065, -0.0314], "area_A2": 162.73, "weight": 0.363, "values": {"electron_barrier_eV": 1.352, "hole_barrier_eV": 1.048, "work_function_of_slab_underside_eV": 4.655, "vacuum_level_change_on_adding_sheet_eV": -0.083, "rigid_work_of_separation_J_per_m2": 0.355, "spacing_between_outer_planes_A": 3.211}, "largest_force_eV_per_A": 0.026, "structure_from_learned_potential": {"cell_A": [[3.532, 9.213, 0.0], [-14.13, 9.213, 0.0], [0.0, 0.0, 28.196]], "symbols": ["Ge", "Ge", "S", "S", "Ge", "Ge", "S", "S", "Ge", "Ge", "S", "S", "Ge", "Ge", "S", "S", "Ge", "Ge", "S", "S", "Ge", "Ge", "S", "S", "Ge", "Ge", "S", "S", "Ge", "Ge", "S", "S", "Ge", "Ge", "S", "S", "Ge", "Ge", "S", "S", "Te", "Te", "Te", "Te", "Te", "Te", "Te", "Te", "Te", "Te", "Te", "Te", "Te", "Ni", "Ni", "Ni", "Ni", "Ni", "Ni", "Ni", "Ni", "Ni", "Ni", "Ni", "Ni", "Ni", "Te", "Te", "Te", "Te", "Te", "Te", "Te", "Te", "Te", "Te", "Te", "Te", "Te", "Te", "Te", "Te", "Te", "Te", "Te", "Te", "Te", "Te", "Te", "Te", "Te", "Te", "Ni", "Ni", "Ni", "Ni", "Ni", "Ni", "Ni", "Ni", "Ni", "Ni", "Ni", "Ni", "Ni", "Te", "Te", "Te", "Te", "Te", "Te", "Te", "Te", "Te", "Te", "Te", "Te", "Te"], "positions_A": [[-10.425, 17.552, 18.561], [-8.677, 19.862, 21.188], [-10.449, 18.252, 20.863], [-8.652, 20.467, 18.846], [-10.394, 22.096, 18.444], [-8.669, 24.426, 21.12], [-10.44, 22.829, 20.748], [-8.628, 25.11, 18.809], [-6.942, 12.87, 18.431], [-5.108, 15.247, 21.028], [-6.879, 13.64, 20.729], [-5.141, 16.004, 18.73], [-6.912, 17.626, 18.588], [-5.105, 19.846, 21.196], [-6.893, 18.246, 20.933], [-5.145, 20.459, 18.857], [-6.894, 22.08, 18.496], [-5.113, 24.44, 21.116], [-6.886, 22.833, 20.797], [-5.114, 25.175, 18.816], [-3.396, 12.892, 18.329], [-1.595, 15.243, 20.99], [-3.359, 13.647, 20.633], [-1.603, 15.961, 18.682], [-3.36, 17.614, 18.492], [-1.572, 19.855, 21.078], [-3.339, 18.238, 20.847], [-1.629, 20.499, 18.737], [0.209, 8.279, 18.422], [1.894, 10.658, 21.065], [0.155, 9.031, 20.715], [1.951, 11.28, 18.726], [0.188, 12.896, 18.353], [1.921, 15.23, 21.035], [0.161, 13.632, 20.659], [1.953, 15.906, 18.717], [0.196, 17.54, 18.391], [1.926, 19.866, 20.998], [0.18, 18.242, 20.72], [1.922, 20.52, 18.66], [-10.365, 8.61, 15.24], [-11.719, 12.171, 15.236], [-5.182, 4.38, 15.23], [-6.559, 7.904, 15.226], [-7.903, 11.472, 15.242], [-9.283, 15.0, 15.244], [-0.04, 0.134, 15.228], [-1.391, 3.677, 15.22], [-2.76, 7.218, 15.216], [-4.093, 10.772, 15.227], [-5.463, 14.286, 15.247], [1.036, 6.516, 15.234], [-0.305, 10.07, 15.225], [-8.268, 9.308, 13.907], [-9.63, 12.854, 13.894], [-3.101, 5.061, 13.874], [-4.462, 8.61, 13.89], [-5.823, 12.148, 13.894], [-7.19, 15.673, 13.899], [-12.073, 10.014, 13.894], [0.704, 4.356, 13.887], [-0.658, 7.907, 13.885], [-2.016, 11.449, 13.877], [-6.914, 5.753, 13.89], [-10.989, 16.398, 13.897], [-1.75, 1.522, 13.879], [-9.979, 10.695, 12.566], [-11.334, 14.249, 12.561], [-4.827, 6.455, 12.56], [-6.183, 10.0, 12.566], [-7.539, 13.53, 12.564], [-8.896, 17.075, 12.569], [0.349, 2.196, 12.566], [-1.007, 5.751, 12.552], [-2.375, 9.297, 12.557], [-3.746, 12.828, 12.554], [-8.633, 7.157, 12.576], [1.436, 8.581, 12.563], [-3.462, 2.912, 12.549], [-10.326, 8.505, 9.683], [-11.684, 12.048, 9.683], [-5.163, 4.252, 9.683], [-6.522, 7.796, 9.683], [-7.88, 11.34, 9.683], [-9.239, 14.883, 9.683], [0.0, 0.0, 9.683], [-1.359, 3.544, 9.683], [-2.717, 7.087, 9.683], [-4.076, 10.631, 9.683], [-5.435, 14.174, 9.683], [1.087, 6.378, 9.683], [-0.272, 9.922, 9.683], [-8.242, 9.213, 8.363], [-9.601, 12.757, 8.363], [-3.08, 4.961, 8.363], [-4.438, 8.505, 8.363], [-5.797, 12.048, 8.363], [-7.156, 15.592, 8.363], [-12.047, 9.922, 8.363], [0.725, 4.252, 8.363], [-0.634, 7.796, 8.363], [-1.993, 11.34, 8.363], [-6.884, 5.67, 8.363], [-10.96, 16.301, 8.363], [-1.721, 1.417, 8.363], [-9.963, 10.631, 7.0], [-11.322, 14.174, 7.0], [-4.801, 6.378, 7.0], [-6.159, 9.922, 7.0], [-7.518, 13.466, 7.0], [-8.876, 17.009, 7.0], [0.362, 2.126, 7.0], [-0.996, 5.67, 7.0], [-2.355, 9.213, 7.0], [-3.714, 12.757, 7.0], [-8.605, 7.087, 7.0], [1.449, 8.505, 7.0], [-3.442, 2.835, 7.0]]}, "structure_after_dft": {"cell_A": [[3.532, 9.213, 0.0], [-14.13, 9.213, 0.0], [0.0, 0.0, 28.196]], "symbols": ["Ge", "Ge", "S", "S", "Ge", "Ge", "S", "S", "Ge", "Ge", "S", "S", "Ge", "Ge", "S", "S", "Ge", "Ge", "S", "S", "Ge", "Ge", "S", "S", "Ge", "Ge", "S", "S", "Ge", "Ge", "S", "S", "Ge", "Ge", "S", "S", "Ge", "Ge", "S", "S", "Te", "Te", "Te", "Te", "Te", "Te", "Te", "Te", "Te", "Te", "Te", "Te", "Te", "Ni", "Ni", "Ni", "Ni", "Ni", "Ni", "Ni", "Ni", "Ni", "Ni", "Ni", "Ni", "Ni", "Te", "Te", "Te", "Te", "Te", "Te", "Te", "Te", "Te", "Te", "Te", "Te", "Te", "Te", "Te", "Te", "Te", "Te", "Te", "Te", "Te", "Te", "Te", "Te", "Te", "Te", "Ni", "Ni", "Ni", "Ni", "Ni", "Ni", "Ni", "Ni", "Ni", "Ni", "Ni", "Ni", "Ni", "Te", "Te", "Te", "Te", "Te", "Te", "Te", "Te", "Te", "Te", "Te", "Te", "Te"], "positions_A": [[-10.395, 17.522, 18.482], [-8.678, 19.868, 21.084], [-10.444, 18.254, 20.78], [-8.647, 20.483, 18.744], [-10.387, 22.117, 18.362], [-8.671, 24.426, 21.035], [-10.443, 22.835, 20.679], [-8.613, 25.102, 18.72], [-6.944, 12.903, 18.426], [-5.105, 15.247, 20.999], [-6.874, 13.632, 20.745], [-5.134, 15.977, 18.691], [-6.906, 17.6, 18.552], [-5.105, 19.848, 21.126], [-6.893, 18.249, 20.891], [-5.145, 20.479, 18.789], [-6.889, 22.102, 18.446], [-5.117, 24.427, 21.082], [-6.894, 22.828, 20.764], [-5.094, 25.14, 18.777], [-3.405, 12.933, 18.333], [-1.583, 15.262, 20.91], [-3.347, 13.649, 20.65], [-1.608, 15.959, 18.59], [-3.372, 17.614, 18.443], [-1.567, 19.849, 21.015], [-3.337, 18.24, 20.807], [-1.631, 20.518, 18.684], [0.221, 8.281, 18.334], [1.908, 10.663, 20.947], [0.164, 9.04, 20.634], [1.953, 11.3, 18.609], [0.184, 12.932, 18.295], [1.93, 15.243, 20.933], [0.165, 13.641, 20.614], [1.955, 15.91, 18.609], [0.191, 17.553, 18.317], [1.936, 19.866, 20.906], [0.187, 18.247, 20.658], [1.919, 20.544, 18.572], [-10.427, 8.699, 15.204], [-11.79, 12.248, 15.196], [-5.243, 4.434, 15.171], [-6.619, 7.979, 15.179], [-7.97, 11.531, 15.206], [-9.353, 15.082, 15.218], [-0.117, 0.221, 15.19], [-1.459, 3.74, 15.168], [-2.829, 7.272, 15.164], [-4.158, 10.827, 15.182], [-5.523, 14.356, 15.2], [0.964, 6.576, 15.194], [-0.378, 10.136, 15.172], [-8.332, 9.378, 13.853], [-9.69, 12.926, 13.861], [-3.169, 5.12, 13.813], [-4.526, 8.671, 13.831], [-5.885, 12.212, 13.845], [-7.254, 15.748, 13.87], [-12.143, 10.089, 13.852], [0.633, 4.423, 13.833], [-0.728, 7.965, 13.835], [-2.083, 11.506, 13.814], [-6.974, 5.819, 13.841], [-11.059, 16.47, 13.863], [-1.821, 1.588, 13.819], [-10.046, 10.77, 12.55], [-11.399, 14.318, 12.55], [-4.894, 6.516, 12.529], [-6.248, 10.062, 12.529], [-7.606, 13.602, 12.554], [-8.964, 17.143, 12.567], [0.28, 2.264, 12.537], [-1.076, 5.813, 12.519], [-2.441, 9.353, 12.519], [-3.806, 12.892, 12.523], [-8.7, 7.218, 12.565], [1.364, 8.641, 12.538], [-3.531, 2.973, 12.506], [-10.326, 8.505, 9.765], [-11.684, 12.048, 9.765], [-5.163, 4.252, 9.765], [-6.522, 7.796, 9.765], [-7.88, 11.34, 9.765], [-9.239, 14.883, 9.765], [0.0, 0.0, 9.765], [-1.359, 3.544, 9.765], [-2.717, 7.087, 9.765], [-4.076, 10.631, 9.765], [-5.435, 14.174, 9.765], [1.087, 6.378, 9.765], [-0.272, 9.922, 9.765], [-8.242, 9.213, 8.461], [-9.601, 12.757, 8.461], [-3.08, 4.961, 8.461], [-4.438, 8.505, 8.461], [-5.797, 12.048, 8.461], [-7.156, 15.592, 8.461], [-12.047, 9.922, 8.461], [0.725, 4.252, 8.461], [-0.634, 7.796, 8.461], [-1.993, 11.34, 8.461], [-6.884, 5.67, 8.461], [-10.96, 16.301, 8.461], [-1.721, 1.417, 8.461], [-9.963, 10.631, 7.109], [-11.322, 14.174, 7.109], [-4.801, 6.378, 7.109], [-6.159, 9.922, 7.109], [-7.518, 13.466, 7.109], [-8.876, 17.009, 7.109], [0.362, 2.126, 7.109], [-0.996, 5.67, 7.109], [-2.355, 9.213, 7.109], [-3.714, 12.757, 7.109], [-8.605, 7.087, 7.109], [1.449, 8.505, 7.109], [-3.442, 2.835, 7.109]]}}, {"contact_thickness": "2 layers", "contact_strains": [0.0266, -0.0124], "area_A2": 195.28, "weight": 0.637, "values": {"electron_barrier_eV": 1.341, "hole_barrier_eV": 1.058, "work_function_of_slab_underside_eV": 4.652, "vacuum_level_change_on_adding_sheet_eV": -0.085, "rigid_work_of_separation_J_per_m2": 0.363, "spacing_between_outer_planes_A": 3.171}, "largest_force_eV_per_A": 0.009, "structure_from_learned_potential": {"cell_A": [[7.065, 9.213, 0.0], [-14.13, 9.213, 0.0], [0.0, 0.0, 27.935]], "symbols": ["Ge", "Ge", "S", "S", "Ge", "Ge", "S", "S", "Ge", "Ge", "S", "S", "Ge", "Ge", "S", "S", "Ge", "Ge", "S", "S", "Ge", "Ge", "S", "S", "Ge", "Ge", "S", "S", "Ge", "Ge", "S", "S", "Ge", "Ge", "S", "S", "Ge", "Ge", "S", "S", "Ge", "Ge", "S", "S", "Ge", "Ge", "S", "S", "Te", "Te", "Te", "Te", "Te", "Te", "Te", "Te", "Te", "Te", "Te", "Te", "Te", "Te", "Te", "Ni", "Ni", "Ni", "Ni", "Ni", "Ni", "Ni", "Ni", "Ni", "Ni", "Ni", "Ni", "Ni", "Ni", "Ni", "Te", "Te", "Te", "Te", "Te", "Te", "Te", "Te", "Te", "Te", "Te", "Te", "Te", "Te", "Te", "Te", "Te", "Te", "Te", "Te", "Te", "Te", "Te", "Te", "Te", "Te", "Te", "Te", "Te", "Te", "Ni", "Ni", "Ni", "Ni", "Ni", "Ni", "Ni", "Ni", "Ni", "Ni", "Ni", "Ni", "Ni", "Ni", "Ni", "Te", "Te", "Te", "Te", "Te", "Te", "Te", "Te", "Te", "Te", "Te", "Te", "Te", "Te", "Te"], "positions_A": [[-5.026, 17.342, 18.11], [-3.244, 19.672, 20.757], [-5.014, 18.075, 20.413], [-3.245, 20.377, 18.442], [-1.461, 12.708, 18.226], [0.257, 15.088, 20.85], [-1.493, 13.463, 20.511], [0.304, 15.699, 18.506], [-1.453, 17.326, 18.142], [0.29, 19.654, 20.793], [-1.481, 18.056, 20.444], [0.304, 20.318, 18.47], [-1.449, 21.961, 18.159], [0.285, 24.27, 20.775], [-1.466, 22.65, 20.496], [0.258, 24.95, 18.447], [2.045, 12.807, 18.322], [3.826, 15.084, 20.928], [2.047, 13.477, 20.636], [3.835, 15.673, 18.576], [2.084, 17.299, 18.199], [3.828, 19.628, 20.854], [2.055, 18.031, 20.502], [3.853, 20.295, 18.538], [2.09, 21.898, 18.138], [3.791, 24.286, 20.767], [2.05, 22.663, 20.437], [3.816, 24.95, 18.436], [5.532, 8.097, 18.13], [7.352, 10.46, 20.764], [5.588, 8.853, 20.432], [7.344, 11.213, 18.461], [5.589, 12.849, 18.315], [7.376, 15.053, 20.935], [5.593, 13.456, 20.669], [7.345, 15.662, 18.588], [5.597, 17.282, 18.216], [7.368, 19.626, 20.879], [5.6, 18.025, 20.526], [7.386, 20.352, 18.577], [9.134, 12.815, 18.243], [10.901, 15.039, 20.866], [9.132, 13.43, 20.604], [10.852, 15.681, 18.53], [9.091, 17.282, 18.192], [10.897, 19.657, 20.817], [9.137, 18.043, 20.499], [10.894, 20.428, 18.518], [0.1, 0.09, 15.015], [2.459, 3.173, 15.014], [-1.313, 3.78, 15.029], [-5.09, 4.409, 15.015], [4.832, 6.257, 15.015], [1.048, 6.888, 15.019], [-2.745, 7.501, 15.014], [-6.512, 8.108, 14.994], [-10.266, 8.706, 14.994], [3.387, 9.919, 15.014], [-0.396, 10.554, 15.01], [-4.164, 11.181, 14.995], [-7.914, 11.784, 14.99], [-1.787, 14.259, 14.998], [-5.539, 14.857, 15.006], [0.394, 2.337, 13.724], [2.751, 5.419, 13.733], [-1.026, 6.034, 13.741], [-4.797, 6.649, 13.709], [5.103, 8.481, 13.703], [1.329, 9.102, 13.706], [-2.442, 9.717, 13.708], [-6.206, 10.331, 13.69], [-9.97, 10.942, 13.699], [-3.381, 2.951, 13.73], [-0.085, 12.786, 13.714], [-3.844, 13.405, 13.699], [-7.607, 14.016, 13.707], [-8.561, 7.266, 13.681], [-5.261, 17.083, 13.692], [-1.668, 1.511, 12.438], [0.685, 4.585, 12.444], [-3.082, 5.193, 12.442], [-6.848, 5.805, 12.422], [3.042, 7.647, 12.427], [-0.729, 8.26, 12.426], [-4.492, 8.88, 12.408], [-8.262, 9.503, 12.397], [-12.032, 10.112, 12.42], [1.631, 11.337, 12.431], [-2.133, 11.948, 12.42], [-5.899, 12.568, 12.41], [-9.674, 13.186, 12.422], [-3.55, 15.634, 12.411], [-7.318, 16.246, 12.417], [0.0, 0.0, 9.597], [2.355, 3.071, 9.597], [-1.413, 3.685, 9.597], [-5.181, 4.3, 9.597], [4.71, 6.142, 9.597], [0.942, 6.756, 9.597], [-2.826, 7.371, 9.597], [-6.594, 7.985, 9.597], [-10.362, 8.599, 9.597], [3.297, 9.828, 9.597], [-0.471, 10.442, 9.597], [-4.239, 11.056, 9.597], [-8.007, 11.67, 9.597], [-1.884, 14.127, 9.597], [-5.652, 14.742, 9.597], [0.314, 2.252, 8.319], [2.669, 5.323, 8.319], [-1.099, 5.938, 8.319], [-4.867, 6.552, 8.319], [5.024, 8.394, 8.319], [1.256, 9.009, 8.319], [-2.512, 9.623, 8.319], [-6.28, 10.237, 8.319], [-10.048, 10.851, 8.319], [-3.454, 2.866, 8.319], [-0.157, 12.694, 8.319], [-3.925, 13.308, 8.319], [-7.693, 13.922, 8.319], [-8.635, 7.166, 8.319], [-5.338, 16.994, 8.319], [-1.727, 1.433, 7.0], [0.628, 4.504, 7.0], [-3.14, 5.119, 7.0], [-6.908, 5.733, 7.0], [2.983, 7.576, 7.0], [-0.785, 8.19, 7.0], [-4.553, 8.804, 7.0], [-8.321, 9.418, 7.0], [-12.089, 10.032, 7.0], [1.57, 11.261, 7.0], [-2.198, 11.875, 7.0], [-5.966, 12.489, 7.0], [-9.734, 13.104, 7.0], [-3.611, 15.56, 7.0], [-7.379, 16.175, 7.0]]}, "structure_after_dft": {"cell_A": [[7.065, 9.213, 0.0], [-14.13, 9.213, 0.0], [0.0, 0.0, 27.935]], "symbols": ["Ge", "Ge", "S", "S", "Ge", "Ge", "S", "S", "Ge", "Ge", "S", "S", "Ge", "Ge", "S", "S", "Ge", "Ge", "S", "S", "Ge", "Ge", "S", "S", "Ge", "Ge", "S", "S", "Ge", "Ge", "S", "S", "Ge", "Ge", "S", "S", "Ge", "Ge", "S", "S", "Ge", "Ge", "S", "S", "Ge", "Ge", "S", "S", "Te", "Te", "Te", "Te", "Te", "Te", "Te", "Te", "Te", "Te", "Te", "Te", "Te", "Te", "Te", "Ni", "Ni", "Ni", "Ni", "Ni", "Ni", "Ni", "Ni", "Ni", "Ni", "Ni", "Ni", "Ni", "Ni", "Ni", "Te", "Te", "Te", "Te", "Te", "Te", "Te", "Te", "Te", "Te", "Te", "Te", "Te", "Te", "Te", "Te", "Te", "Te", "Te", "Te", "Te", "Te", "Te", "Te", "Te", "Te", "Te", "Te", "Te", "Te", "Ni", "Ni", "Ni", "Ni", "Ni", "Ni", "Ni", "Ni", "Ni", "Ni", "Ni", "Ni", "Ni", "Ni", "Ni", "Te", "Te", "Te", "Te", "Te", "Te", "Te", "Te", "Te", "Te", "Te", "Te", "Te", "Te", "Te"], "positions_A": [[-5.033, 17.348, 18.038], [-3.242, 19.681, 20.644], [-5.005, 18.073, 20.346], [-3.248, 20.371, 18.326], [-1.454, 12.689, 18.18], [0.259, 15.097, 20.761], [-1.497, 13.476, 20.459], [0.313, 15.707, 18.415], [-1.447, 17.335, 18.066], [0.284, 19.666, 20.699], [-1.48, 18.064, 20.376], [0.308, 20.314, 18.368], [-1.451, 21.965, 18.081], [0.283, 24.261, 20.693], [-1.465, 22.637, 20.436], [0.255, 24.951, 18.369], [2.04, 12.772, 18.295], [3.825, 15.075, 20.868], [2.039, 13.478, 20.606], [3.839, 15.678, 18.516], [2.1, 17.312, 18.156], [3.82, 19.637, 20.802], [2.05, 18.041, 20.471], [3.855, 20.287, 18.475], [2.098, 21.9, 18.076], [3.791, 24.296, 20.671], [2.051, 22.666, 20.378], [3.819, 24.953, 18.339], [5.528, 8.114, 18.091], [7.364, 10.458, 20.679], [5.602, 8.843, 20.404], [7.338, 11.201, 18.378], [5.566, 12.839, 18.284], [7.383, 15.035, 20.884], [5.59, 13.449, 20.651], [7.344, 15.674, 18.542], [5.601, 17.3, 18.22], [7.368, 19.62, 20.854], [5.592, 18.024, 20.543], [7.382, 20.323, 18.544], [9.119, 12.821, 18.178], [10.908, 15.021, 20.8], [9.135, 13.418, 20.564], [10.85, 15.699, 18.472], [9.084, 17.304, 18.184], [10.906, 19.639, 20.785], [9.138, 18.031, 20.508], [10.889, 20.394, 18.488], [0.12, 0.103, 14.99], [2.489, 3.183, 14.968], [-1.279, 3.792, 15.008], [-5.06, 4.423, 15.011], [4.853, 6.259, 14.978], [1.082, 6.878, 14.997], [-2.707, 7.502, 14.99], [-6.487, 8.119, 14.97], [-10.251, 8.723, 14.971], [3.417, 9.925, 15.005], [-0.364, 10.555, 14.997], [-4.133, 11.18, 14.966], [-7.888, 11.791, 14.946], [-1.768, 14.256, 14.985], [-5.522, 14.857, 14.968], [0.42, 2.349, 13.682], [2.78, 5.432, 13.678], [-0.993, 6.044, 13.7], [-4.767, 6.664, 13.685], [5.13, 8.495, 13.674], [1.362, 9.112, 13.687], [-2.407, 9.727, 13.672], [-6.175, 10.341, 13.648], [-9.942, 10.952, 13.648], [-3.351, 2.962, 13.709], [-0.054, 12.793, 13.698], [-3.816, 13.411, 13.665], [-7.58, 14.03, 13.656], [-8.539, 7.276, 13.665], [-5.238, 17.095, 13.663], [-1.643, 1.526, 12.422], [0.709, 4.598, 12.406], [-3.056, 5.205, 12.43], [-6.819, 5.816, 12.422], [3.071, 7.667, 12.409], [-0.693, 8.276, 12.411], [-4.46, 8.891, 12.382], [-8.232, 9.503, 12.371], [-12.006, 10.12, 12.392], [1.661, 11.349, 12.426], [-2.097, 11.958, 12.399], [-5.868, 12.577, 12.374], [-9.647, 13.199, 12.375], [-3.522, 15.646, 12.399], [-7.291, 16.265, 12.394], [0.0, 0.0, 9.676], [2.355, 3.071, 9.676], [-1.413, 3.685, 9.676], [-5.181, 4.3, 9.676], [4.71, 6.142, 9.676], [0.942, 6.756, 9.676], [-2.826, 7.371, 9.676], [-6.594, 7.985, 9.676], [-10.362, 8.599, 9.676], [3.297, 9.828, 9.676], [-0.471, 10.442, 9.676], [-4.239, 11.056, 9.676], [-8.007, 11.67, 9.676], [-1.884, 14.127, 9.676], [-5.652, 14.742, 9.676], [0.314, 2.252, 8.403], [2.669, 5.323, 8.403], [-1.099, 5.938, 8.403], [-4.867, 6.552, 8.403], [5.024, 8.394, 8.403], [1.256, 9.009, 8.403], [-2.512, 9.623, 8.403], [-6.28, 10.237, 8.403], [-10.048, 10.851, 8.403], [-3.454, 2.866, 8.403], [-0.157, 12.694, 8.403], [-3.925, 13.308, 8.403], [-7.693, 13.922, 8.403], [-8.635, 7.166, 8.403], [-5.338, 16.994, 8.403], [-1.727, 1.433, 7.092], [0.628, 4.504, 7.092], [-3.14, 5.119, 7.092], [-6.908, 5.733, 7.092], [2.983, 7.576, 7.092], [-0.785, 8.19, 7.092], [-4.553, 8.804, 7.092], [-8.321, 9.418, 7.092], [-12.089, 10.032, 7.092], [1.57, 11.261, 7.092], [-2.198, 11.875, 7.092], [-5.966, 12.489, 7.092], [-9.734, 13.104, 7.092], [-3.611, 15.56, 7.092], [-7.379, 16.175, 7.092]]}}], "run_times": ["starting structure from the learned potential PET-MAD, 2 runs (118 to 138 atoms): 43 to 52 s each on 16 vCPUs (AMD EPYC).", "r²SCAN+rVV10 relaxation in our DFT code, 2 runs (118 to 138 atoms): 1,031 to 1,795 s each on 60 vCPUs (AMD EPYC).", "r²SCAN+rVV10 single point in our DFT code, 2 runs (118 to 138 atoms): 222 to 381 s each on 60 vCPUs (AMD EPYC).", "r²SCAN+rVV10 single points on the whole and its two parts in our DFT code, 2 runs (118 to 138 atoms): 245 to 665 s each on 60 vCPUs (AMD EPYC)."]}